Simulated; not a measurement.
{"formula": "Zr2Ni2As3", "space_group": "C2/m", "property": "relaxed structure and formation energy", "method": {"name": "r²SCAN", "program": "dft", "known_error": "On compounds other than oxides and halides in our tests, it missed measured formation enthalpies by 0.06 eV per atom and volumes by 1.6% on average. Its competing phases and elements may have used any of our builds. Put on one zero, their energies agreed within 0.13 meV per atom in nine of ten, but about one magnetic run in fifty ended in another state."}, "notes": ["A learned potential took the relaxation's first steps, and DFT finished it. No distortion of lower symmetry was looked for, except any that an order of spins or orbitals brings, so the crystal may be unstable against one.", "The hull is built from a list of measured and predicted phases of these elements, in the same method. Most of those were relaxed by a learned potential and then loosely by DFT, which in a few left the potential's cell as it was.", "In our tests the cohesive energies of 22 transition metals missed by 0.4 eV per atom on average, and a compound carries its elements' errors in proportion.", "The states at the Fermi level are averaged over about 0.1 eV.", "A label such as Zr1 counts that element's sites, in the structure's order.", "The formation energy is relative to ω-Zr (lower in r²SCAN than its usual form), ferromagnetic fcc Ni and black As (not its usual form).", "Our list of phases has no other structure of this formula, so none was compared."], "structure": {"cell": {"a": 13.812, "b": 3.777, "c": 10.681, "beta": 122.97}, "sites": [["Zr", "4i", 0.0905, 0, 0.4399], ["Zr", "4i", 0.241, 0, 0.8485], ["Ni", "4i", 0.0953, 0, 0.1748], ["Ni", "4i", 0.4507, 0, 0.1857], ["As", "4i", 0.1054, 0, 0.9651], ["As", "4i", 0.3321, 0, 0.6753], ["As", "4i", 0.398, 0, 0.3572]], "relaxed_in": "r²SCAN", "before_relaxation": {"source": "a calculated one from the Alexandria database", "space_group": "C2/m", "cell": {"a": 13.87, "b": 3.811, "c": 10.754, "beta": 123.19}, "sites": [["Zr", "4i", 0.089, 0, 0.4382], ["Zr", "4i", 0.24, 0, 0.8482], ["Ni", "4i", 0.097, 0, 0.1762], ["Ni", "4i", 0.45, 0, 0.1859], ["As", "4i", 0.1053, 0, 0.9652], ["As", "4i", 0.3306, 0, 0.6729], ["As", "4i", 0.3972, 0, 0.3589]]}}, "values": {"formation_energy_eV_per_atom": -0.882, "energy_above_hull_meV_per_atom": 37, "cohesive_energy_eV_per_atom": 5.07, "band_gap_eV": 0.0, "states_at_fermi_level_per_eV_per_atom": 0.45, "unenhanced_sommerfeld_coefficient_mJ_per_K2_per_mol_of_atoms": 1.05, "density_g_per_cm3": 7.45, "volume_Å3_per_atom": 16.7, "magnetic_order": "none", "dimensions_of_bonding": 3, "is_polar": false, "nearest_neighbours_Å": {"Ni–As": 2.31, "Zr–As": 2.73}, "neighbours": {"Zr1": "7 As at 2.77 to 2.98 Å, 3 Ni (1 at 2.87 and 2 at 2.99 Å) and 5 Zr at 3.37 to 3.89 Å [1 more As at 3.65 Å]", "Zr2": "6 As at 2.73 to 2.76 Å, 5 Ni (2 at 3.06, 2 at 3.11 and 1 at 3.16 Å) and 6 Zr at 3.64 to 3.89 Å [ZrAs₆ octahedron, angles 81 to 97°]", "Ni1": "4 As (3 at 2.32 and 1 at 2.33 Å), 2 Ni at 2.80 Å and 3 Zr (1 at 2.87 and 2 at 3.06 Å) [NiAs₄ tetrahedron, angles 93 to 116°]", "Ni2": "4 As (1 at 2.31, 2 at 2.32 and 1 at 2.52 Å), 2 Ni at 2.80 Å and 5 Zr (2 at 2.99, 2 at 3.11 and 1 at 3.16 Å) [NiAs₄ tetrahedron, angles 104 to 115°]", "As1": "4 Ni (3 at 2.32 and 1 at 2.33 Å) and 3 Zr (2 at 2.73 and 1 at 2.76 Å)", "As2": "3 Ni (2 at 2.32 and 1 at 2.52 Å) and 4 Zr (1 at 2.75, 2 at 2.77 and 1 at 2.89 Å)", "As3": "1 Ni at 2.31 Å, 6 Zr (2 at 2.74, 2 at 2.81 and 2 at 2.98 Å) and 1 As at 2.81 Å"}, "lowest_mixture_of_other_formulas": [{"formula": "Zr2Ni3As3", "space_group": "Pnma", "share_of_atoms": 0.762, "formation_energy_eV_per_atom": -0.861, "structure_is_from": "OQMD"}, {"formula": "ZrAs2", "space_group": "Pnma", "share_of_atoms": 0.143, "formation_energy_eV_per_atom": -0.959, "structure_is_from": "the Materials Project"}, {"formula": "ZrAs", "space_group": "P6_3/mmc", "share_of_atoms": 0.095, "formation_energy_eV_per_atom": -1.332, "structure_is_from": "the Materials Project"}], "energy_above_that_mixture_meV_per_atom": 37}, "notes_on_the_results": {"notes": ["Through its 7 As, Zr1 shares faces with 4 Zr, edges with 5 Zr and 3 Ni, and corners with 6 Zr and 7 Ni. Through its 6 As, Zr2 shares a face with 1 Zr, edges with 5 Zr and 5 Ni, and corners with 6 Zr (Zr–As–Zr 137 to 143°) and 7 Ni. Through its 4 As, Ni1 shares edges with 3 Zr and 3 Ni, and corners with 8 Zr and 4 Ni (Ni–As–Ni 109 to 120°). Through its 4 As, Ni2 shares edges with 5 Zr and 2 Ni, and corners with 6 Zr and 4 Ni (Ni–As–Ni 109 to 120°).", "The relaxed crystal is itself among the listed phases, one from Alexandria.", "No lower state came from starting with parallel or opposed spins."]}, "run_times": {"relaxation_and_ground_state": ["The learned potential PET-OMat, first guess at the structure, which DFT may not use (14 atoms): 7 s on 4 vCPUs (AMD EPYC).", "r²SCAN single point, 10 runs (14 atoms): from 14 s (144 k-points, light settings) to 1.8 min (432 k-points) on 4 vCPUs, summing to 7.5 min.", "r²SCAN single point (28 atoms, 80 k-points, spin-polarised, light settings): 23 s on 16 vCPUs (AMD EPYC).", "r²SCAN single point (28 atoms, 72 k-points, spin-polarised, light settings): 4 s on one H100 GPU.", "r²SCAN relaxation (14 atoms, 160 k-points, 5 steps): 57 s on 4 vCPUs (Intel Xeon 6975P-C).", "r²SCAN single point with band energies (14 atoms, 225 k-points, bands at 283 k-points): 17 s on 16 vCPUs (AMD EPYC).", "Together these used 45 vCPU-minutes and 4 s of an H100."]}}